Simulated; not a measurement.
{"formula": "AgAlSiS4", "space_group": "I-4", "property": "Seebeck coefficient against doping and temperature", "of": {"carriers": "holes"}, "method": {"name": "Boltzmann equation at a constant relaxation time, on HSE06's bands with spin–orbit coupling, as our own script fitted them to its levels and r²SCAN's", "program": "The DFT code and BoltzTraP2 26.3.1", "known_error": "In our only tests with gaps over 1 eV in r²SCAN, on three oxides and TiCoSb, whose gaps reach 2.2 eV, it fell short of all 14 measured coefficients, typically by a third."}, "notes": ["BoltzTraP2 interpolated the bands from 250 k-points that symmetry leaves distinct, and misses further points near the edges by about 2 meV.", "Each mass is that of one parabolic band with as many holes and the same conductivity or Seebeck coefficient.", "The values without an axis are for grains of all orientations side by side.", "While one sign of carrier conducts, the coefficient depends on how the relaxation time changes with energy, and not on its length. The second set of values has scattering in proportion to the density of states, which in doped crystals missed measurements by more, nearly always falling short, and sometimes had the wrong sign.", "Doping only moves the Fermi level in the static crystal's bands, which is crude at 10²¹ per cm³. Phonon drag and polarons are left out, and whether the crystal can be so doped or so heated isn't calculated.", "The remaining notes are on the crystal's structure and ground state.", "r²SCAN puts Cu's and Ag's filled d levels too high, so such a compound's gap is typically 0.6 to 1.1 eV too narrow, and can close."], "caution": "Some of these results are doubtful; see the notes after them.", "structure": {"cell": {"a": 5.732, "c": 9.427}, "sites": [["Ag", "2a", 0, 0, 0], ["Al", "2b", 0, 0, 0.5], ["Si", "2c", 0, 0.5, 0.25], ["S", "8g", 0.2057, 0.2527, 0.364]], "relaxed_in": "r²SCAN", "starting_structure": "a calculated one from the Alexandria database"}, "values": {"net_doping_per_cm3": [1e+18, 1e+19, 1e+20, 1e+21], "seebeck_coefficient_microvolt_per_K": {"300 K": [710, 513, 319, 148], "600 K": [791, 593, 395, 199], "900 K": [815, 617, 418, 218]}, "seebeck_coefficient_with_scattering_by_density_of_states_microvolt_per_K": {"300 K": [607, 410, 222, 99], "600 K": [749, 551, 356, 184], "900 K": [808, 610, 413, 224]}, "seebeck_coefficient_by_axis_microvolt_per_K": {"a": {"300 K": [706, 508, 314, 143], "600 K": [786, 587, 389, 194], "900 K": [811, 613, 414, 215]}, "c": {"300 K": [726, 528, 335, 164], "600 K": [805, 607, 409, 212], "900 K": [825, 627, 428, 227]}}, "conductivity_over_relaxation_time_1e18_per_ohm_m_s": {"300 K": [0.013, 0.13, 1.3, 12], "600 K": [0.011, 0.11, 1.1, 10], "900 K": [0.0093, 0.093, 0.92, 8.8]}, "conductivity_over_relaxation_time_by_axis_1e18_per_ohm_m_s": {"a": {"300 K": [0.015, 0.15, 1.5, 13], "600 K": [0.012, 0.12, 1.2, 11], "900 K": [0.0099, 0.099, 0.99, 9.4]}, "c": {"300 K": [0.0096, 0.096, 0.95, 9.1], "600 K": [0.0088, 0.088, 0.88, 8.6], "900 K": [0.008, 0.08, 0.8, 7.8]}}, "fermi_level_below_the_valence_band_top_eV": {"300 K": [-0.14, -0.08, -0.02, 0.06], "600 K": [-0.35, -0.23, -0.11, 0.02], "900 K": [-0.58, -0.4, -0.22, -0.03]}, "conductivity_mass_in_electron_masses": {"300 K": [2.1, 2.1, 2.2, 2.4], "600 K": [2.6, 2.6, 2.6, 2.8], "900 K": [3.0, 3.0, 3.0, 3.2]}, "seebeck_mass_in_electron_masses": {"300 K": [5.4, 5.4, 5.5, 6.0], "600 K": [5.0, 5.0, 5.0, 4.8], "900 K": [4.0, 4.0, 4.0, 3.7]}, "highest_power_factor_over_relaxation_time_1e10_W_per_m_K2_s": {"300 K": 26, "600 K": 40, "900 K": 42}, "doping_at_that_power_factor_per_cm3": {"300 K": 1e+21, "600 K": 1e+21, "900 K": 1e+21}, "seebeck_coefficient_at_that_power_factor_microvolt_per_K": {"300 K": 148, "600 K": 199, "900 K": 218}, "gap_of_these_bands_eV": 4.01}, "ground_state": {"method": "r²SCAN", "program": "dft", "energy_above_hull_meV_per_atom": 7, "magnetic_order": "none"}, "notes_on_the_results": {"notes": ["The bands are r²SCAN's, corrected by a fit to HSE06's own levels at 76 k-points. Near the edges the fit misses a point that is left out of it by about 5 meV, on average.", "The bands have a gap of 4.01 eV, against a gap of 3.34 eV in r²SCAN with spin–orbit coupling.", "Within 0.3 eV of their top, the valence bands have maxima at a point near k = (0.68, 0.06, 0) (4 valleys, in one spin–orbit branch) and at a point near k = (0.68, 0.07, 0.01) (4 valleys, in one spin–orbit branch, 0.03 eV lower). Here k is in the reciprocal axes of the conventional cell. Valleys with a barrier of under 15 meV between them count as one. Where the coupling parts the spins, a valley that is named for a point may lie beside it.", "The highest power factor is sought among the dopings of 10¹⁷ to 10²¹ per cm³ that give the coefficient the carriers' own sign, and leave the Fermi level within 0.5 eV of the gap. At 300, 600 and 900 K it is still rising at one of those limits."]}, "run_times": {"this_property": ["r²SCAN+SOC single point with band energies, 3 runs (7 atoms, 4×4×4 k-mesh): from 10 s (bands at 34 k-points) to 44 s (bands at 209 k-points) on 16 vCPUs (Intel Xeon), summing to 70 s.", "r²SCAN+SOC single point with band energies, 3 runs (7 atoms, 4×4×4 k-mesh): from 16 s (bands at 4 k-points) to 21 s (bands at 11 k-points) on 4 vCPUs (Intel Xeon), summing to 55 s.", "Gaussian-process model of a hybrid's correction to the bands, 4 runs: 2 to 3 s each on 4 vCPUs (AMD EPYC), summing to 9 s.", "HSE06+SOC single point with band energies, 3 runs (7 atoms, 32 k-points, light settings): from 79 s (bands at 20 k-points) to 2.4 min (bands at 28 k-points) on 16 vCPUs (Intel Xeon), summing to 5.1 min.", "BoltzTraP2, band interpolation and Boltzmann transport (7 atoms, 16 bands, 250 irreducible k-points): 11 s on 4 vCPUs (AMD EPYC).", "BoltzTraP2, band interpolation and search for valleys (7 atoms, 16 bands, 250 irreducible k-points): 4 s on 4 vCPUs (AMD EPYC).", "Together these used 1.8 vCPU-hours."]}}